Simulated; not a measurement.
{"formula": "CaAg2Ga", "space_group": "R-3m", "property": "plasma frequency and Fermi velocity", "method": {"name": "r²SCAN", "program": "The DFT code and BoltzTraP2 26.3.1", "known_error": "In our tests on 28 metals, its plasma frequencies missed the measured ones by 13% in the median and were mostly too high, most of all in the magnets Fe and FeSn, at 1.7 and 2.6 times the measured."}, "notes": ["BoltzTraP2 interpolated the bands from 264 irreducible k-points. The sums over the Fermi surface are at 300 K, without spin–orbit coupling. The plasma frequency is Drude's, unscreened. All electrons are taken to have one mean free path λ, which isn't calculated. Correlations that make electrons heavier are left out."], "structure": {"cell": {"a": 4.553, "c": 14.558}, "sites": [["Ca", "3a", 0, 0, 0], ["Ag", "6c", 0, 0, 0.2076], ["Ga", "3b", 0, 0, 0.5]], "relaxed_in": "r²SCAN", "starting_structure": "a calculated one from the Alexandria database"}, "values": {"plasma_frequency_eV": 6.06, "rms_fermi_velocity_1e5_m_per_s": 9.17, "resistivity_times_mean_free_path_1e-16_ohm_m2": 13.0, "lowest_plasma_frequency_eV": 4.84, "highest_plasma_frequency_eV": 6.58, "resistivity_times_mean_free_path_along_best_axis_1e-16_ohm_m2": 11.6, "resistivity_times_mean_free_path_along_worst_axis_1e-16_ohm_m2": 17.2}, "ground_state": {"method": "r²SCAN", "program": "dft", "energy_above_hull_meV_per_atom": 102, "magnetic_order": "none"}, "notes_on_the_results": {"notes": ["The plasma frequency is 6.58 eV in the ab plane and 4.84 along c, with a root mean square of 6.06. On their own k-mesh, these sums have 0.36 states per eV and atom at the Fermi level.", "The resistivity times λ is 11.6 × 10⁻¹⁶ Ω m² in the ab plane and 17.2 along c, with a harmonic mean of 13.0.", "The remaining notes are on the crystal's structure and ground state.", "Another structure of this formula, one from Alexandria in space group Pnma, lies 81 meV per atom below the crystal."]}, "run_times": {"this_property": ["r²SCAN single point with band energies, 3 runs (4 atoms, 675 k-points): from 14 s (bands at 94 k-points) to 29 s (bands at 320 k-points) on 4 vCPUs (Intel Xeon), summing to 64 s.", "BoltzTraP2, band interpolation and Boltzmann transport, 2 runs (4 atoms, 4 bands): 10 s (94 irreducible k-points) and 11 s (264 irreducible k-points) on 4 vCPUs (Intel Xeon).", "Together these used 5.7 vCPU-minutes."]}}